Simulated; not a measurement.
{"series": "On β-ZrF₄(-111), one Zr atom takes 3 of an anionic ligand in exchange for the surface's halide", "what_changes": "the ligand", "about": "These values are gathered from the members' own records, and the series may have further members that aren't given here. A pair of members is compared in the methods that have both. The methods disagree on it if two put it in opposite orders, each by more than any stated margin, and it's otherwise too close to tell if one is within that margin. Signs are counted likewise. A percentage is null where the mean size is within the margin. Agreement between methods doesn't show that they're right.", "quantities": [{"quantity": "the energy to take up the last ligand from its acid, in eV", "methods_and_checks": ["A model of a step in thermal atomic layer etching. Materials and reagents are varied systematically, so this pair needn't be a known or workable etch. Each value is the energy of its equation's right side less the left, so a large positive one is a very unfavourable step. What isn't in square brackets is a gas. Each gas is the one written molecule, though some would condense or form dimers, as those of Al and Ga do strongly. Plane-wave PAW DFT, with no zero-point terms. Learned potentials proposed the structures, r²SCAN+rVV10 converged them, and any other method is a single point on those. RPBE has no dispersion term, so can put a state that dispersion binds, as it does a large adsorbed molecule, far too high. This sort missed our check against the temperatures at which chlorosilanes and TiCl₄ begin to etch fluoride powders, which tests only an order. Over 17 cases, the energy of an atom's whole removal from one flat face in r²SCAN+rVV10 put 28 of 38 like pairs (74%) in the measured order, where the mark was 75% and chance gives 50%. Those cases rest on seven slabs, and no other ligand or sort of surface was tested. With two or more ligands on the atom, one search alone can miss a far lower form. "], "members": [{"member": "Br", "note": "[Zr with 2 Br] + HBr → [Zr with 3 Br] + HF.", "r²SCAN+rVV10": 0.49, "HSE06-D3(BJ)": 0.3, "rev-vdW-DF2": 0.49, "RPBE": 0.67, "ωB97M-V": 0.49}, {"member": "CH₃", "note": "[Zr with 2 CH₃] + CH₄ → [Zr with 3 CH₃] + HF. With 2 CH₃, a form with a ligand on a neighbouring atom may lie lower. With 3 CH₃, a form with a ligand on a neighbouring atom may lie lower. With 3 CH₃, a ligand is mainly bonded to a neighbouring Zr atom.", "r²SCAN+rVV10": 2.73, "HSE06-D3(BJ)": 2.64, "rev-vdW-DF2": 2.68, "RPBE": 2.87, "ωB97M-V": 2.69}, {"member": "Cl", "note": "[Zr with 2 Cl] + HCl → [Zr with 3 Cl] + HF.", "r²SCAN+rVV10": 0.49, "HSE06-D3(BJ)": 0.35, "rev-vdW-DF2": 0.47, "RPBE": 0.62, "ωB97M-V": 0.49}, {"member": "C₂H₅", "note": "[Zr with 2 C₂H₅] + C₂H₆ → [Zr with 3 C₂H₅] + HF. With 2 C₂H₅, a form with a ligand on a neighbouring atom may lie lower. With 3 C₂H₅, a form with a ligand on a neighbouring atom may lie lower.", "r²SCAN+rVV10": 2.94, "HSE06-D3(BJ)": 2.86, "rev-vdW-DF2": 2.89, "ωB97M-V": 2.87}, {"member": "H", "note": "[Zr with 2 H] + H₂ → [Zr with 3 H] + HF. With 2 H, a form with a ligand on a neighbouring atom may lie lower. With 2 H, 1 H lies under the surface, and no way there was calculated. So that state's energy isn't that of binding on top. With 2 H, the Zr atom has moved 3.1 Å from its site. With 3 H, a form with a ligand on a neighbouring atom may lie lower. With 3 H, 2 H lie under the surface, and no way there was calculated. So that state's energy isn't that of binding on top. With 3 H, the Zr atom has moved 3.1 Å from its site.", "r²SCAN+rVV10": 1.84, "HSE06-D3(BJ)": 1.51, "rev-vdW-DF2": 1.69, "RPBE": 1.38, "ωB97M-V": 1.77}, {"member": "HCOO", "note": "[Zr with 2 HCOO] + HCOOH → [Zr with 3 HCOO] + HF.", "r²SCAN+rVV10": -0.05, "HSE06-D3(BJ)": 0.1, "ωB97M-V": -0.1}, {"member": "I", "note": "[Zr with 2 I] + HI → [Zr with 3 I] + HF. With 2 I, a form with a ligand on a neighbouring atom may lie lower. With 3 I, a form with a ligand on a neighbouring atom may lie lower.", "r²SCAN+rVV10": 0.61, "HSE06-D3(BJ)": 0.32, "rev-vdW-DF2": 0.6, "RPBE": 0.81, "ωB97M-V": 0.6}, {"member": "Me₂amd", "note": "[Zr with 2 Me₂amd] + H(Me₂amd) → [Zr with 3 Me₂amd] + HF. With 2 Me₂amd, the Zr atom has moved 3.3 Å from its site, and is already partly removed. With 3 Me₂amd, the Zr atom has moved 3.2 Å from its site, and is already partly removed. Me₂amd is N,N'-dimethylacetamidinate.", "r²SCAN+rVV10": 0.35, "HSE06-D3(BJ)": 0.31, "rev-vdW-DF2": 0.37, "ωB97M-V": 0.25}, {"member": "NMe₂", "note": "[Zr with 2 NMe₂] + HNMe₂ → [Zr with 3 NMe₂] + HF. With 3 NMe₂, the Zr atom has moved 2.7 Å from its site, and is already partly removed. NMe₂ is dimethylamide. By a learned potential, the surface with 3 NMe₂ on its Zr atom and 3 F fewer is metastable by about 0.8 eV.", "r²SCAN+rVV10": 1.44, "HSE06-D3(BJ)": 1.22, "rev-vdW-DF2": 1.28, "RPBE": 1.51, "ωB97M-V": 1.51}, {"member": "OCH₃", "note": "[Zr with 2 OCH₃] + CH₃OH → [Zr with 3 OCH₃] + HF. By a learned potential, the surface with 3 OCH₃ on its Zr atom and 3 F fewer is metastable by about 0.2 eV.", "r²SCAN+rVV10": 0.41, "HSE06-D3(BJ)": 0.39, "rev-vdW-DF2": 0.39, "RPBE": 0.81, "ωB97M-V": 0.37}, {"member": "acac", "note": "[Zr with 2 acac] + Hacac → [Zr with 3 acac] + HF. With 2 acac, the Zr atom has moved 3.2 Å from its site, and is already partly removed. With 3 acac, the Zr atom has moved 3.1 Å from its site, and is already partly removed. acac is acetylacetonate.", "r²SCAN+rVV10": 0.08, "HSE06-D3(BJ)": 0.06, "rev-vdW-DF2": 0.16, "RPBE": 1.04, "ωB97M-V": -0.09}, {"member": "hfac", "note": "[Zr with 2 hfac] + Hhfac → [Zr with 3 hfac] + HF. With 3 hfac, the Zr atom has moved 2.3 Å from its site, and is already partly removed. hfac is hexafluoroacetylacetonate. By a learned potential, the surface with 3 hfac on its Zr atom and 3 F fewer is metastable by about 0.4 eV.", "r²SCAN+rVV10": -0.08, "HSE06-D3(BJ)": 0.2, "rev-vdW-DF2": 0.08, "RPBE": 1.0, "ωB97M-V": -0.14}]}, {"quantity": "the energy for the atom to leave with its ligands, in eV", "methods_and_checks": ["A model of a step in thermal atomic layer etching. Materials and reagents are varied systematically, so this pair needn't be a known or workable etch. Each value is the energy of its equation's right side less the left, so a large positive one is a very unfavourable step. What isn't in square brackets is a gas. Each gas is the one written molecule, though some would condense or form dimers, as those of Al and Ga do strongly. Plane-wave PAW DFT, with no zero-point terms. Learned potentials proposed the structures, r²SCAN+rVV10 converged them, and any other method is a single point on those. RPBE has no dispersion term, so can put a state that dispersion binds, as it does a large adsorbed molecule, far too high. This sort missed our check against the temperatures at which chlorosilanes and TiCl₄ begin to etch fluoride powders, which tests only an order. Over 17 cases, the energy of an atom's whole removal from one flat face in r²SCAN+rVV10 put 28 of 38 like pairs (74%) in the measured order, where the mark was 75% and chance gives 50%. Those cases rest on seven slabs, and no other ligand or sort of surface was tested. With two or more ligands on the atom, one search alone can miss a far lower form. "], "members": [{"member": "Br", "note": "[Zr with 3 Br] → [vacancy] + ZrFBr₃.", "r²SCAN+rVV10": 1.96, "HSE06-D3(BJ)": 1.9, "rev-vdW-DF2": 1.29, "RPBE": -0.67, "ωB97M-V": 1.98}, {"member": "CH₃", "note": "[Zr with 3 CH₃] → [vacancy] + ZrF(CH₃)₃. With 3 CH₃, a form with a ligand on a neighbouring atom may lie lower. With 3 CH₃, a ligand is mainly bonded to a neighbouring Zr atom.", "r²SCAN+rVV10": 2.0, "HSE06-D3(BJ)": 1.81, "rev-vdW-DF2": 1.34, "RPBE": -0.49, "ωB97M-V": 1.96}, {"member": "Cl", "note": "[Zr with 3 Cl] → [vacancy] + ZrFCl₃.", "r²SCAN+rVV10": 2.08, "HSE06-D3(BJ)": 1.94, "rev-vdW-DF2": 1.42, "RPBE": -0.46, "ωB97M-V": 2.1}, {"member": "C₂H₅", "note": "[Zr with 3 C₂H₅] → [vacancy] + ZrF(C₂H₅)₃. With 3 C₂H₅, a form with a ligand on a neighbouring atom may lie lower.", "r²SCAN+rVV10": 2.26, "HSE06-D3(BJ)": 2.03, "rev-vdW-DF2": 1.55, "ωB97M-V": 2.23}, {"member": "H", "note": "[Zr with 3 H] → [vacancy] + ZrH₃F. With 3 H, a form with a ligand on a neighbouring atom may lie lower. With 3 H, 2 H lie under the surface, and no way there was calculated. So that state's energy isn't that of binding on top. With 3 H, the Zr atom has moved 3.1 Å from its site.", "r²SCAN+rVV10": 3.81, "HSE06-D3(BJ)": 3.8, "rev-vdW-DF2": 3.42, "RPBE": 2.32, "ωB97M-V": 3.51}, {"member": "HCOO", "note": "[Zr with 3 HCOO] → [vacancy] + ZrF(HCOO)₃.", "HSE06-D3(BJ)": 2.93, "rev-vdW-DF2": 2.41, "RPBE": -0.07, "ωB97M-V": 3.34}, {"member": "I", "note": "[Zr with 3 I] → [vacancy] + ZrFI₃. With 3 I, a form with a ligand on a neighbouring atom may lie lower.", "r²SCAN+rVV10": 1.8, "HSE06-D3(BJ)": 1.91, "rev-vdW-DF2": 1.17, "RPBE": -0.88, "ωB97M-V": 1.88}, {"member": "Me₂amd", "note": "[Zr with 3 Me₂amd] → [vacancy] + ZrF(Me₂amd)₃. With 3 Me₂amd, the Zr atom has moved 3.2 Å from its site, and is already partly removed.", "r²SCAN+rVV10": 3.84, "HSE06-D3(BJ)": 3.42, "rev-vdW-DF2": 3.01, "ωB97M-V": 3.89}, {"member": "NMe₂", "note": "[Zr with 3 NMe₂] → [vacancy] + ZrF(NMe₂)₃. With 3 NMe₂, the Zr atom has moved 2.7 Å from its site, and is already partly removed. By a learned potential, the surface with 3 NMe₂ on its Zr atom and 3 F fewer is metastable by about 0.8 eV.", "r²SCAN+rVV10": 2.79, "HSE06-D3(BJ)": 2.62, "rev-vdW-DF2": 2.14, "RPBE": -0.2, "ωB97M-V": 2.77}, {"member": "OCH₃", "note": "[Zr with 3 OCH₃] → [vacancy] + ZrF(OCH₃)₃. By a learned potential, the surface with 3 OCH₃ on its Zr atom and 3 F fewer is metastable by about 0.2 eV.", "r²SCAN+rVV10": 3.31, "HSE06-D3(BJ)": 2.88, "rev-vdW-DF2": 2.53, "RPBE": 0.26, "ωB97M-V": 3.29}, {"member": "acac", "note": "[Zr with 3 acac] → [vacancy] + ZrF(acac)₃. With 3 acac, the Zr atom has moved 3.1 Å from its site, and is already partly removed.", "r²SCAN+rVV10": 2.85, "HSE06-D3(BJ)": 2.69, "rev-vdW-DF2": 2.2, "RPBE": -0.52, "ωB97M-V": 2.91}, {"member": "hfac", "note": "[Zr with 3 hfac] → [vacancy] + ZrF(hfac)₃. With 3 hfac, the Zr atom has moved 2.3 Å from its site, and is already partly removed. By a learned potential, the surface with 3 hfac on its Zr atom and 3 F fewer is metastable by about 0.4 eV.", "r²SCAN+rVV10": 2.33, "HSE06-D3(BJ)": 1.88, "rev-vdW-DF2": 1.55, "RPBE": -1.26, "ωB97M-V": 2.32}]}, {"quantity": "the energy of the whole removal from this site, in eV", "methods_and_checks": ["A model of a step in thermal atomic layer etching. Materials and reagents are varied systematically, so this pair needn't be a known or workable etch. Each value is the energy of its equation's right side less the left, so a large positive one is a very unfavourable step. What isn't in square brackets is a gas. Each gas is the one written molecule, though some would condense or form dimers, as those of Al and Ga do strongly. Plane-wave PAW DFT, with no zero-point terms. Learned potentials proposed the structures, r²SCAN+rVV10 converged them, and any other method is a single point on those. RPBE has no dispersion term, so can put a state that dispersion binds, as it does a large adsorbed molecule, far too high. This sort missed our check against the temperatures at which chlorosilanes and TiCl₄ begin to etch fluoride powders, which tests only an order. Over 17 cases, the energy of an atom's whole removal from one flat face in r²SCAN+rVV10 put 28 of 38 like pairs (74%) in the measured order, where the mark was 75% and chance gives 50%. Those cases rest on seven slabs, and no other ligand or sort of surface was tested. With two or more ligands on the atom, one search alone can miss a far lower form. "], "members": [{"member": "Br", "note": "[surface] + 3 HBr → [vacancy] + ZrFBr₃ + 3 HF.", "r²SCAN+rVV10": 3.27, "HSE06-D3(BJ)": 2.75, "rev-vdW-DF2": 2.68, "RPBE": 1.23, "ωB97M-V": 3.38}, {"member": "CH₃", "note": "[surface] + 3 CH₄ → [vacancy] + ZrF(CH₃)₃ + 3 HF.", "r²SCAN+rVV10": 10.18, "HSE06-D3(BJ)": 9.48, "rev-vdW-DF2": 9.31, "RPBE": 7.77, "ωB97M-V": 10.03}, {"member": "Cl", "note": "[surface] + 3 HCl → [vacancy] + ZrFCl₃ + 3 HF.", "r²SCAN+rVV10": 3.34, "HSE06-D3(BJ)": 2.85, "rev-vdW-DF2": 2.7, "RPBE": 1.25, "ωB97M-V": 3.4}, {"member": "C₂H₅", "note": "[surface] + 3 C₂H₆ → [vacancy] + ZrF(C₂H₅)₃ + 3 HF.", "r²SCAN+rVV10": 10.34, "HSE06-D3(BJ)": 9.7, "rev-vdW-DF2": 9.48, "RPBE": 8.2, "ωB97M-V": 10.26}, {"member": "H", "note": "[surface] + 3 H₂ → [vacancy] + ZrH₃F + 3 HF.", "r²SCAN+rVV10": 9.85, "HSE06-D3(BJ)": 8.97, "rev-vdW-DF2": 9.02, "RPBE": 7.21, "ωB97M-V": 9.46}, {"member": "HCOO", "note": "[surface] + 3 HCOOH → [vacancy] + ZrF(HCOO)₃ + 3 HF.", "r²SCAN+rVV10": 3.24, "HSE06-D3(BJ)": 3.02, "rev-vdW-DF2": 2.75, "RPBE": 1.82, "ωB97M-V": 3.2}, {"member": "I", "note": "[surface] + 3 HI → [vacancy] + ZrFI₃ + 3 HF.", "r²SCAN+rVV10": 3.63, "HSE06-D3(BJ)": 3.03, "rev-vdW-DF2": 3.06, "RPBE": 1.59, "ωB97M-V": 3.8}, {"member": "Me₂amd", "note": "[surface] + 3 H(Me₂amd) → [vacancy] + ZrF(Me₂amd)₃ + 3 HF.", "r²SCAN+rVV10": 4.16, "HSE06-D3(BJ)": 3.72, "rev-vdW-DF2": 3.5, "RPBE": 3.13, "ωB97M-V": 4.04}, {"member": "NMe₂", "note": "[surface] + 3 HNMe₂ → [vacancy] + ZrF(NMe₂)₃ + 3 HF.", "r²SCAN+rVV10": 6.29, "HSE06-D3(BJ)": 5.77, "rev-vdW-DF2": 5.43, "RPBE": 4.37, "ωB97M-V": 6.32}, {"member": "OCH₃", "note": "[surface] + 3 CH₃OH → [vacancy] + ZrF(OCH₃)₃ + 3 HF.", "r²SCAN+rVV10": 4.1, "HSE06-D3(BJ)": 3.62, "rev-vdW-DF2": 3.29, "RPBE": 2.02, "ωB97M-V": 4.03}, {"member": "acac", "note": "[surface] + 3 Hacac → [vacancy] + ZrF(acac)₃ + 3 HF.", "r²SCAN+rVV10": 2.54, "HSE06-D3(BJ)": 2.28, "rev-vdW-DF2": 2.12, "RPBE": 1.59, "ωB97M-V": 2.33}, {"member": "hfac", "note": "[surface] + 3 Hhfac → [vacancy] + ZrF(hfac)₃ + 3 HF.", "r²SCAN+rVV10": 2.23, "HSE06-D3(BJ)": 2.04, "rev-vdW-DF2": 1.83, "ωB97M-V": 2.1}]}, {"quantity": "the energy of the whole removal from the bulk crystal, in eV", "methods_and_checks": ["A model of a step in thermal atomic layer etching. Materials and reagents are varied systematically, so this pair needn't be a known or workable etch. Each value is the energy of its equation's right side less the left, so a large positive one is a very unfavourable step. What isn't in square brackets is a gas. Each gas is the one written molecule, though some would condense or form dimers, as those of Al and Ga do strongly. Plane-wave PAW DFT, with no zero-point terms. Learned potentials proposed the structures, r²SCAN+rVV10 converged them, and any other method is a single point on those. RPBE has no dispersion term, so can put a state that dispersion binds, as it does a large adsorbed molecule, far too high. This sort missed our check against the temperatures at which chlorosilanes and TiCl₄ begin to etch fluoride powders, which tests only an order. Over 17 cases, the energy of an atom's whole removal from one flat face in r²SCAN+rVV10 put 28 of 38 like pairs (74%) in the measured order, where the mark was 75% and chance gives 50%. Those cases rest on seven slabs, and no other ligand or sort of surface was tested. With two or more ligands on the atom, one search alone can miss a far lower form. "], "members": [{"member": "Br", "note": "[Zr's share of the crystal] + 3 HBr → ZrFBr₃ + 3 HF.", "r²SCAN+rVV10": 3.12, "HSE06-D3(BJ)": 2.62, "rev-vdW-DF2": 2.55, "RPBE": 1.08, "ωB97M-V": 3.26}, {"member": "CH₃", "note": "[Zr's share of the crystal] + 3 CH₄ → ZrF(CH₃)₃ + 3 HF.", "r²SCAN+rVV10": 10.03, "HSE06-D3(BJ)": 9.35, "rev-vdW-DF2": 9.18, "RPBE": 7.63, "ωB97M-V": 9.9}, {"member": "Cl", "note": "[Zr's share of the crystal] + 3 HCl → ZrFCl₃ + 3 HF.", "r²SCAN+rVV10": 3.18, "HSE06-D3(BJ)": 2.72, "rev-vdW-DF2": 2.57, "RPBE": 1.1, "ωB97M-V": 3.28}, {"member": "C₂H₅", "note": "[Zr's share of the crystal] + 3 C₂H₆ → ZrF(C₂H₅)₃ + 3 HF.", "r²SCAN+rVV10": 10.19, "HSE06-D3(BJ)": 9.57, "rev-vdW-DF2": 9.35, "RPBE": 8.05, "ωB97M-V": 10.14}, {"member": "H", "note": "[Zr's share of the crystal] + 3 H₂ → ZrH₃F + 3 HF.", "r²SCAN+rVV10": 9.7, "HSE06-D3(BJ)": 8.84, "rev-vdW-DF2": 8.89, "RPBE": 7.06, "ωB97M-V": 9.34}, {"member": "HCOO", "note": "[Zr's share of the crystal] + 3 HCOOH → ZrF(HCOO)₃ + 3 HF.", "r²SCAN+rVV10": 3.09, "HSE06-D3(BJ)": 2.89, "rev-vdW-DF2": 2.61, "RPBE": 1.67, "ωB97M-V": 3.08}, {"member": "I", "note": "[Zr's share of the crystal] + 3 HI → ZrFI₃ + 3 HF.", "r²SCAN+rVV10": 3.48, "HSE06-D3(BJ)": 2.9, "rev-vdW-DF2": 2.93, "RPBE": 1.44, "ωB97M-V": 3.68}, {"member": "Me₂amd", "note": "[Zr's share of the crystal] + 3 H(Me₂amd) → ZrF(Me₂amd)₃ + 3 HF.", "r²SCAN+rVV10": 4.0, "HSE06-D3(BJ)": 3.59, "rev-vdW-DF2": 3.37, "RPBE": 2.98, "ωB97M-V": 3.92}, {"member": "NMe₂", "note": "[Zr's share of the crystal] + 3 HNMe₂ → ZrF(NMe₂)₃ + 3 HF.", "r²SCAN+rVV10": 6.14, "HSE06-D3(BJ)": 5.64, "rev-vdW-DF2": 5.29, "RPBE": 4.22, "ωB97M-V": 6.2}, {"member": "OCH₃", "note": "[Zr's share of the crystal] + 3 CH₃OH → ZrF(OCH₃)₃ + 3 HF.", "r²SCAN+rVV10": 3.95, "HSE06-D3(BJ)": 3.49, "rev-vdW-DF2": 3.15, "RPBE": 1.87, "ωB97M-V": 3.91}, {"member": "acac", "note": "[Zr's share of the crystal] + 3 Hacac → ZrF(acac)₃ + 3 HF.", "r²SCAN+rVV10": 2.39, "HSE06-D3(BJ)": 2.15, "rev-vdW-DF2": 1.99, "RPBE": 1.44, "ωB97M-V": 2.2}, {"member": "hfac", "note": "[Zr's share of the crystal] + 3 Hhfac → ZrF(hfac)₃ + 3 HF.", "r²SCAN+rVV10": 2.08, "HSE06-D3(BJ)": 1.91, "rev-vdW-DF2": 1.7, "RPBE": 1.27, "ωB97M-V": 1.98}], "agreement": {"margin": 0.03, "all methods but RPBE": {"on_each_member's_sign": {"agree": 12, "disagree": 0}, "on_each_pair's_order": {"agree": 61, "disagree": 2, "too_close_to_tell": 3}}, "all methods": {"on_each_member's_sign": {"agree": 12, "disagree": 0}, "on_each_pair's_order": {"agree": 56, "disagree": 7, "too_close_to_tell": 3}}, "HSE06-D3(BJ) against r²SCAN+rVV10": {"on_each_member's_sign": {"agree": 12, "disagree": 0}, "on_each_pair's_order": {"agree": 63, "disagree": 1, "too_close_to_tell": 2}, "mean_difference": -0.473, "mean_absolute_difference_as_percent_of_the_mean_size": 9.3, "mean_absolute_difference_in_changes_between_members_as_percent_of_their_mean_size": 7.0}, "rev-vdW-DF2 against r²SCAN+rVV10": {"on_each_member's_sign": {"agree": 12, "disagree": 0}, "on_each_pair's_order": {"agree": 63, "disagree": 1, "too_close_to_tell": 2}, "mean_difference": -0.647, "mean_absolute_difference_as_percent_of_the_mean_size": 12.7, "mean_absolute_difference_in_changes_between_members_as_percent_of_their_mean_size": 6.2}, "ωB97M-V against r²SCAN+rVV10": {"on_each_member's_sign": {"agree": 12, "disagree": 0}, "on_each_pair's_order": {"agree": 63, "disagree": 0, "too_close_to_tell": 3}, "mean_difference": -0.0383, "mean_absolute_difference_as_percent_of_the_mean_size": 2.4, "mean_absolute_difference_in_changes_between_members_as_percent_of_their_mean_size": 5.3}, "RPBE against r²SCAN+rVV10": {"on_each_member's_sign": {"agree": 12, "disagree": 0}, "on_each_pair's_order": {"agree": 57, "disagree": 6, "too_close_to_tell": 3}, "mean_difference": -1.79, "mean_absolute_difference_as_percent_of_the_mean_size": 35.1, "mean_absolute_difference_in_changes_between_members_as_percent_of_their_mean_size": 20.2}}}]}